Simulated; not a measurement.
{"material": "amorphous Hf₃₆La₂₆Si₂₆Ti₁₂ oxide", "nominal_atomic_percent": {"Hf": 12.54, "La": 9.06, "O": 65.16, "Si": 9.06, "Ti": 4.18}, "how_its_cells_were_made": "The learned potential PET-MAD-S 1.6 cooled 6 melts of about 100 atoms (starting temperature 4300 to 4500 K) at 94 to 99 K/ps, with its pressure corrected to DFT's, to 45% of their starting temperature, and then to 300 K in a few ps. VASP, in r²SCAN+rVV10 without spin, then relaxed each glass's atoms and volume at 0 K. Springs kept the hot anions from pairing. So fast a quench leaves more disorder than a real glass has, and the composition may really crystallise or unmix.", "cell": "Number 2 of 6. One cell's values scatter about the glass's.", "atoms_in_the_cell": {"Hf": 12, "La": 8, "O": 64, "Si": 9, "Ti": 5}, "structure": {"method": "A learned potential's quench, last relaxed in r²SCAN+rVV10 by our DFT code.", "cubic_cell_side_angstrom": 10.835, "positions_angstrom": {"Hf": [[3.18, 9.84, 6.37], [9.63, 1.86, 7.11], [10.66, 5.65, 6.17], [5.32, 4.14, 8.55], [5.07, 10.74, 3.54], [4.99, 2.11, 1.05], [3.1, 9.82, 0.98], [6.54, 4.87, 0.65], [8.32, 9.65, 4.59], [1.25, 7.37, 3.52], [1.59, 3.43, 7.74], [8.79, 9.08, 8.07]], "La": [[10.36, 8.69, 0.52], [5.66, 7.13, 3.33], [7.56, 3.02, 3.95], [1.52, 1.81, 2.3], [9.13, 5.4, 9.17], [2.77, 7.11, 9.76], [3.59, 6.38, 6.34], [6.36, 9.55, 10.75]], "O": [[4.21, 8.67, 10.57], [3.99, 5.12, 4.22], [8.7, 0.28, 8.5], [4.88, 0.63, 10.3], [3.5, 10.68, 4.66], [9.25, 4.47, 2.91], [1.75, 3.41, 3.7], [4.01, 5.62, 8.51], [0.31, 6.22, 10.48], [7.98, 8.0, 3.5], [9.71, 0.14, 5.87], [4.85, 9.18, 2.17], [10.38, 9.27, 4.1], [8.82, 7.9, 9.66], [2.58, 8.07, 4.85], [0.87, 0.81, 4.21], [6.1, 4.57, 6.72], [7.91, 2.36, 6.17], [6.14, 6.99, 5.99], [1.62, 9.32, 10.36], [1.06, 9.77, 6.19], [8.49, 10.0, 1.24], [2.72, 0.01, 8.25], [2.33, 6.07, 2.37], [3.54, 3.4, 1.82], [6.34, 0.7, 1.86], [7.33, 6.31, 1.81], [7.39, 5.38, 4.47], [8.16, 0.47, 3.43], [6.35, 3.35, 1.96], [6.79, 5.28, 9.48], [5.27, 3.48, 10.48], [1.75, 8.88, 2.1], [5.74, 1.59, 4.68], [5.82, 2.16, 8.07], [4.73, 5.77, 1.3], [0.68, 1.55, 7.96], [10.3, 7.07, 2.1], [2.51, 4.92, 0.14], [10.42, 7.58, 7.15], [1.54, 5.64, 4.93], [9.04, 2.67, 8.92], [3.73, 0.73, 2.09], [7.81, 1.21, 0.04], [1.24, 5.48, 7.57], [0.61, 3.84, 9.49], [6.08, 9.3, 4.59], [6.75, 9.12, 8.41], [2.83, 3.76, 6.13], [2.18, 8.14, 7.69], [2.21, 0.81, 0.05], [0.26, 3.84, 1.17], [7.22, 10.63, 6.26], [8.59, 4.27, 0.37], [10.82, 9.62, 8.52], [10.2, 6.64, 4.5], [4.49, 8.49, 6.92], [10.41, 0.74, 10.42], [3.37, 2.76, 8.6], [8.56, 5.62, 6.82], [10.58, 3.58, 6.52], [9.16, 2.09, 1.94], [4.8, 0.21, 7.0], [8.16, 8.44, 6.29]], "Si": [[0.16, 10.48, 4.98], [8.07, 0.68, 1.73], [0.71, 8.68, 7.41], [3.32, 5.01, 1.62], [2.6, 4.36, 4.62], [0.91, 4.74, 10.77], [9.5, 3.66, 1.55], [8.99, 1.28, 9.78], [7.11, 5.66, 6.05]], "Ti": [[1.22, 0.23, 9.49], [6.25, 8.92, 6.6], [4.24, 1.13, 8.62], [6.3, 1.34, 6.41], [8.93, 6.47, 3.11]]}}, "density": {"method": "The volume that VASP's r²SCAN+rVV10 gave after the learned potential's quench.", "known_error": "It was 4% from the measured density (root mean square) in 45 oxide glasses and dense films.", "g_per_cm3": 6.23}, "thermal_conductivity": {"method": "Calculated by the harmonic theory of Allen and Feldman, in r²SCAN+rVV10 without spin, by our plane-wave PAW DFT code. That relaxed the cell's atoms again at its volume, to 0.003 eV/Å, and found its force constants by perturbation theory, at 500 eV and Γ. They were interpolated to 4×4×4 wavevectors, with the long-ranged forces of the Born charges. A mode's diffusivity sums its couplings to the others by the heat flux, and we gave that sum's delta function a Gaussian's standard deviation of 1.2 meV, which is four spacings of the lower half of the modes. The modes have Bose–Einstein statistics, and the structure is frozen at every temperature. Anharmonicity, the long free paths of sound waves, any electrons' heat and a film's interfaces are left out.", "known_error": "It usually reads low, and it failed its check on films. For about 55 bulk oxide glasses at room temperature, it gave a median 0.8 of the measured value, and 0.65 to 1.1 for eight in ten. About a quarter of those were measured as diffusivities, which we multiplied by our own heat capacities. For 19 oxide and nitride films the median was 0.8 too, but that range was 0.5 to 1.6, and it predicted the changes between one laboratory's films no better than assuming none. In–Zn and In–Ga–Zn oxides read 0.45 to 0.75, and no oxide of Hf or Zr could be checked. Other temperatures are nearly unchecked, and the cold values can be much lower still, as Si₃N₄'s was at 100 K.", "at_300_k_w_per_m_k": 0.736, "along_x_y_and_z_at_300_k_w_per_m_k": [0.739, 0.702, 0.768], "by_temperature_w_per_m_k": {"100 K": 0.366, "150 K": 0.503, "200 K": 0.606, "250 K": 0.681, "300 K": 0.736, "400 K": 0.807, "500 K": 0.847, "600 K": 0.872}}, "dielectric_response": {"method": "Perturbation theory in r²SCAN+rVV10 by our DFT code, on a shifted 2×2×2 mesh, with the ions' part from the harmonic modes at Γ. One soft mode can dominate that part in a cell.", "known_error": "These weren't themselves checked against measurements. In 356 oxide cells both constants were a median 2% above those of a method in VASP, whose static constant erred by about 25% against measured oxides. That one was 1.6 to 1.8 times too high for five of nine films with much La or Zr, and only 0.4 to 0.6 of the four highest measured constants, those of Nb₂O₅, SrTa₂O₆, LaLuO₃ and a bismuth borate.", "electronic_dielectric_constant": 3.96, "static_dielectric_constant": 17.2, "mean_born_charges_e": {"Hf": 4.9, "La": 4.26, "O": -2.31, "Si": 3.5, "Ti": 4.73}}, "run_times": ["r²SCAN+rVV10 relaxation, perturbation theory with a field and Allen–Feldman sums in our DFT code (98 atoms): 699 s on 16 vCPUs (AMD EPYC)."]}